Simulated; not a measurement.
{"formula": "YCrO3", "space_group": "Pnma", "property": "surface energy and band edges", "of": {"face": "(1 0 0)", "termination": "2 O, with Y at 0.73 Å beneath it as cut"}, "method": {"name": "r²SCAN+U (U = 1 eV on Cr) on a slab, with HSE06 for the band edges that are marked so", "program": "dft", "known_error": "Magnets with a gap are untested, and on ten faces of other crystals ionisation energies were on average 0.8 eV too low in r²SCAN and 0.4 eV off in HSE06, and up to 1.7 and 1.1 too low. No slab in those tests had a U."}, "notes": ["The slab was started in the crystal's magnetic order, and no other was tried at the face.", "The band edges are the crystal's own, and leave out the face's states in the gap.", "The moments are sizes, for each element's outermost atoms, however deep those lie. Each is within a sphere whose radius is about 0.4 of its atom's shortest bond, so a change in that bond at the face changes the value by that alone.", "The cut breaks 15.2 Y–O (2.29 to 2.48 Å) and 10.1 Cr–O (2.00 Å) bonds per nm², for the two new faces together.", "With a U, the d or f electrons at a face may have several states, and no other was sought.", "The slab is bare and stoichiometric. A learned potential (PET-OMat) chose its cut and starting positions, from which r²SCAN+U relaxed it, with its middle held. A reconstruction may have been missed.", "The remaining notes are on the crystal's structure and ground state.", "In our tests on oxides, the gap in r²SCAN with a U missed measured ones by 0.5 eV on average, and was about as often too wide as too narrow.", "r²SCAN+U can choose the wrong magnetic order, or give one to a crystal that really has none."], "values": {"surface_energy_J_per_m2": 1.77, "ionisation_energy_eV": 5.58, "electron_affinity_eV": 2.58, "ionisation_energy_hse06_eV": 6.43, "electron_affinity_hse06_eV": 2.0, "gap_at_face_eV": 2.14, "filled_surface_states_above_valence_top_eV": 0.31, "empty_surface_states_below_conduction_bottom_eV": 0.54, "tensile_surface_stress_averaged_over_directions_N_per_m": 0.5, "outer_atoms_move_out_from_slab_middle_A": {"O": -0.22}, "moment_within_spheres_of_topmost_atoms_μB": {"Cr": 2.27}, "their_moment_within_spheres_in_the_crystal_μB": {"Cr": 2.38}}, "structure": {"cell": {"a": 5.532, "b": 7.548, "c": 5.246}, "sites": [["Y", "4c", 0.0671, 0.25, 0.4822], ["Cr", "4a", 0, 0, 0], ["O", "4c", 0.4638, 0.25, 0.6065], ["O", "8d", 0.1984, 0.5545, 0.6937]], "relaxed_in": "r²SCAN+U (U = 1 eV on Cr)", "starting_structure": "a calculated one from the Materials Project", "slab": {"atoms": 60, "thickness_A": 16.6, "surface_cell": {"a": 5.25, "b": 7.55, "gamma": 90.0}}}, "ground_state": {"method": "r²SCAN+U", "program": "dft", "energy_above_hull_meV_per_atom": 0, "magnetic_order": "antiferromagnetic"}, "run_times": {"this_property": ["The learned potential PET-OMat, first guess at the structure, which DFT may not use (20 atoms): 7 s on 4 vCPUs (AMD EPYC).", "The learned potential PET-OMat, screening and relaxations of candidate slabs, 4 runs: from 99 s (at most 96 atoms, 1 face) to 6.1 min (at most 96 atoms, 11 faces) on 16 vCPUs (AMD EPYC), summing to 14 min.", "r²SCAN+U relaxation in a fixed cell, 8 runs (spin-polarised, cell with vacuum): from 53 s (40 atoms, 9 k-points, 7 steps) to 2.8 min (120 atoms, 6 k-points, 5 steps) on 16 vCPUs (AMD EPYC), summing to 12 min.", "r²SCAN+U single point, 12 runs (spin-polarised, cell with vacuum): from 27 s (40 atoms, 6 k-points) to 2.2 min (120 atoms, 6 k-points) on 16 vCPUs (AMD EPYC), summing to 11 min.", "r²SCAN+U single point, 3 runs (20 atoms, spin-polarised): from 25 s (60 k-points) to 30 s (54 k-points) on 4 vCPUs (AMD EPYC), summing to 83 s.", "r²SCAN+U single point with band energies, 4 runs (spin-polarised, cell with vacuum): from 2.0 min (60 atoms, 12 k-points, bands at 22 k-points) to 3.2 min (120 atoms, 6 k-points, bands at 17 k-points) on 16 vCPUs (AMD EPYC), summing to 10 min.", "r²SCAN+U single point with band energies (20 atoms, 32 k-points, bands at 1 k-point, spin-polarised): 22 s on 4 vCPUs (AMD EPYC).", "HSE06 single point with band energies (20 atoms, 32 k-points, bands at 2 k-points, spin-polarised): 52 s on 16 vCPUs (AMD EPYC).", "HSE06 single point (80 atoms, 4 k-points, spin-polarised, cell with vacuum): 88 min on 32 vCPUs (AMD EPYC).", "HSE06 single point, 3 runs (40 atoms, 6 k-points, spin-polarised, cell with vacuum): 18 to 40 min each on 16 vCPUs (AMD EPYC), summing to 79 min.", "Together these used 81 vCPU-hours.", "These runs were for 4 cuts of its faces together."]}}